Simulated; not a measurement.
{"formula": "BaCr5Se8", "space_group": "C2/m", "property": "lattice thermal conductivity", "of": {"temperature_K": 300}, "method": {"name": "harmonic phonons by finite displacements in r²SCAN", "program": "Our DFT code for the forces and phonopy 4.13 for the interpolation, with our own scripts for the force constants and sums", "known_error": "In our tests of r²SCAN, 11 of 136 crystals with a measured structure had an imaginary mode, and in 7 crystals whose lowest mode was at 20i to 73i cm⁻¹, VASP's lay within 9 cm⁻¹ of it."}, "notes": ["The electrons are smeared by 0.15 eV, which weakens any anomaly that comes from the Fermi surface.", "The k-points can move a metal's low modes far: in our tests a denser mesh raised one by half in one metal, and made a large imaginary one real in another.", "Wavevectors q are in the reciprocal axes of the conventional cell.", "The remaining notes are on the crystal's structure and ground state.", "Without a U, r²SCAN can turn an insulating sulfide or selenide with moments into a metal, as r²SCAN did GaV₄S₈ in our tests, though most such metals had no gap in HSE06 either.", "r²SCAN can give a metal moments that are too large, or that the real one lacks, and can choose the wrong order.", "r²SCAN's large moments on Cr made several metals' volumes over 5% too large in our tests."], "caution": "Some of these results are doubtful; see the notes after them.", "structure": {"cell": {"a": 18.691, "b": 3.765, "c": 8.935, "beta": 105.02}, "sites": [["Ba", "2a", 0, 0, 0], ["Cr", "2d", 0, 0.5, 0.5], ["Cr", "4i", 0.157, 0, 0.4717], ["Cr", "4i", 0.2035, 0, 0.8334], ["Se", "4i", 0.0729, 0, 0.6572], ["Se", "4i", 0.2645, 0, 0.3461], ["Se", "4i", 0.3334, 0, 0.0105], ["Se", "4i", 0.4175, 0, 0.6864]], "relaxed_in": "r²SCAN", "starting_structure": "a calculated one from the Alexandria database"}, "values": {"conductivity_W_per_m_K": null}, "ground_state": {"method": "r²SCAN", "program": "our DFT code", "energy_above_hull_meV_per_atom": 25, "magnetic_order": "ferromagnetic"}, "notes_on_the_results": {"notes": ["No conductivity was calculated, since the Boltzmann equation needs every phonon to be real.", "The imaginary modes weren't calculated again with more k-points, although too few can make one where the bands are steep.", "There are imaginary modes at 2 of the 6 wavevectors that were calculated. The lowest calculated mode is 38i cm⁻¹ at q = (1/2, 1/2, 1/2). It has 100% of its kinetic energy on Ba, and moves the atoms mostly along a. Ba moves furthest. So in r²SCAN the crystal would distort at 0 K, but that functional can invent such a mode in a magnetic metal. In our test it gave a stable ferromagnet (hcp Co) a mode of about 250i cm⁻¹ in two codes, where PBEsol has a real one at 266 cm⁻¹."]}, "run_times": {"this_property": ["Our DFT code, r²SCAN single point, 122 runs (spin-polarised): from 43 s (14 atoms, 160 k-points) to 6.9 min (28 atoms, 80 k-points) on 16 vCPUs (Intel Xeon), summing to 5.8 h.", "phonopy, phonon spectrum and thermal properties from given force constants (14 atoms): 1 s on 4 vCPUs (AMD EPYC).", "phonopy, phonon density of states from given force constants (14 atoms): 1 s on 4 vCPUs (AMD EPYC).", "Together these used 93 vCPU-hours."]}}